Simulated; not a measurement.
{"series": "Core levels after a step on hydroxylated rutile SnO₂(110), with 4.7 terminal OH and 4.7 bridging OH per nm²: first GaL₃ binds at O–H and loses L as HL; and in this step H₂O replaces the grafted group's L with OH, releasing HL", "what_changes": "the ligand L", "about": "These values are gathered from the members' own records, and the series may have further members that aren't given here. A pair of members is compared in the methods that have both. The methods disagree on it if two put it in opposite orders, each by more than any stated margin, and it's otherwise too close to tell if one is within that margin. Signs are counted likewise. A percentage is null where the mean size is within the margin. Agreement between methods doesn't show that they're right.", "quantities": [{"quantity": "Ga 2p3/2 binding energy from the clean face's vacuum level, in eV", "methods_and_checks": ["Plane-wave PAW DFT in VASP 6.6.1, as the difference of total energies with and without a core hole, corrected on a surface for the hole's periodic images. Each functional takes the same structure, which r²SCAN+rVV10 in our DFT code relaxed, mostly from a learned potential's proposal. Each element's binding energies are tied to one measured line, so the functionals' agreement on their size shows little, and it's their changes between members that test them. The runs have a frozen core, and on our test molecules r²SCAN's 2p shifts of Al, Si, P and S were on average 6 to 7% larger than all-electron PySCF's, by up to 0.6 eV, and some metals' were off by as large a share or more. A small shift whose initial- and final-state parts nearly cancel can be off by a larger one. A member with unlike atoms of an element gives the sort that its note names. Unless the quantity names an element, that atom can be of another element from one member to the next, as the one that binds comes first. Outside metals each face has its own zero, its vacuum level, so a change of binding energy between faces includes that of their potentials, and spectra wouldn't show it as it stands. Members can differ in their site and coverage, and their own records have the known errors."], "members": [{"member": "Et", "note": "2p3/2 of Ga in C2H6GaO, bonded to O and C, and to 2 O of the surface; its sort is unchecked against measurements", "r²SCAN": 1122.7, "HSE06": 1122.8, "PBEsol": 1122.49}, {"member": "Me", "note": "2p3/2 of Ga in CH4GaO, bonded to O and C, and to 2 O of the surface; its sort is unchecked against measurements", "r²SCAN": 1122.87, "HSE06": 1122.97, "PBEsol": 1122.65}], "agreement": {"margin": 0.1, "all methods": {"on_each_member's_sign": {"agree": 2, "disagree": 0}, "on_each_pair's_order": {"agree": 1, "disagree": 0}}, "HSE06 against r²SCAN": {"on_each_member's_sign": {"agree": 2, "disagree": 0}, "on_each_pair's_order": {"agree": 1, "disagree": 0}, "mean_difference": 0.1, "mean_absolute_difference_as_percent_of_the_mean_size": 0.0, "mean_absolute_difference_in_changes_between_members_as_percent_of_their_mean_size": 0.0}, "PBEsol against r²SCAN": {"on_each_member's_sign": {"agree": 2, "disagree": 0}, "on_each_pair's_order": {"agree": 1, "disagree": 0}, "mean_difference": -0.215, "mean_absolute_difference_as_percent_of_the_mean_size": 0.0, "mean_absolute_difference_in_changes_between_members_as_percent_of_their_mean_size": 5.9}}}, {"quantity": "O 1s binding energy from the clean face's vacuum level, in eV", "methods_and_checks": ["Plane-wave PAW DFT in VASP 6.6.1, as the difference of total energies with and without a core hole, corrected on a surface for the hole's periodic images. Each functional takes the same structure, which r²SCAN+rVV10 in our DFT code relaxed, mostly from a learned potential's proposal. Each element's binding energies are tied to one measured line, so the functionals' agreement on their size shows little, and it's their changes between members that test them. The runs have a frozen core, and on our test molecules r²SCAN's 2p shifts of Al, Si, P and S were on average 6 to 7% larger than all-electron PySCF's, by up to 0.6 eV, and some metals' were off by as large a share or more. A small shift whose initial- and final-state parts nearly cancel can be off by a larger one. A member with unlike atoms of an element gives the sort that its note names. Unless the quantity names an element, that atom can be of another element from one member to the next, as the one that binds comes first. Outside metals each face has its own zero, its vacuum level, so a change of binding energy between faces includes that of their potentials, and spectra wouldn't show it as it stands. Members can differ in their site and coverage, and their own records have the known errors."], "members": [{"member": "Et", "note": "1s of O in C2H6GaO, bonded to H and Ga; its sort is unchecked against measurements", "r²SCAN": 536.5, "HSE06": 536.49, "PBEsol": 536.49}, {"member": "Me", "note": "1s of O in CH4GaO, bonded to H and Ga; its sort is unchecked against measurements", "r²SCAN": 536.63, "HSE06": 536.62, "PBEsol": 536.61}], "agreement": {"margin": 0.1, "all methods": {"on_each_member's_sign": {"agree": 2, "disagree": 0}, "on_each_pair's_order": {"agree": 1, "disagree": 0}}, "HSE06 against r²SCAN": {"on_each_member's_sign": {"agree": 2, "disagree": 0}, "on_each_pair's_order": {"agree": 1, "disagree": 0}, "mean_difference": -0.01, "mean_absolute_difference_as_percent_of_the_mean_size": 0.0, "mean_absolute_difference_in_changes_between_members_as_percent_of_their_mean_size": 0.0}, "PBEsol against r²SCAN": {"on_each_member's_sign": {"agree": 2, "disagree": 0}, "on_each_pair's_order": {"agree": 1, "disagree": 0}, "mean_difference": -0.015, "mean_absolute_difference_as_percent_of_the_mean_size": 0.0, "mean_absolute_difference_in_changes_between_members_as_percent_of_their_mean_size": 7.7}}}, {"quantity": "C 1s binding energy from the clean face's vacuum level, in eV", "methods_and_checks": ["Plane-wave PAW DFT in VASP 6.6.1, as the difference of total energies with and without a core hole, corrected on a surface for the hole's periodic images. Each functional takes the same structure, which r²SCAN+rVV10 in our DFT code relaxed, mostly from a learned potential's proposal. Each element's binding energies are tied to one measured line, so the functionals' agreement on their size shows little, and it's their changes between members that test them. The runs have a frozen core, and on our test molecules r²SCAN's 2p shifts of Al, Si, P and S were on average 6 to 7% larger than all-electron PySCF's, by up to 0.6 eV, and some metals' were off by as large a share or more. A small shift whose initial- and final-state parts nearly cancel can be off by a larger one. A member with unlike atoms of an element gives the sort that its note names. Unless the quantity names an element, that atom can be of another element from one member to the next, as the one that binds comes first. Outside metals each face has its own zero, its vacuum level, so a change of binding energy between faces includes that of their potentials, and spectra wouldn't show it as it stands. Members can differ in their site and coverage, and their own records have the known errors."], "members": [{"member": "Et", "note": "1s of C in C2H6GaO, bonded to 2 H, C and Ga; its sort is unchecked against measurements", "r²SCAN": 289.28, "HSE06": 289.32, "PBEsol": 289.35}, {"member": "Me", "note": "1s of C in CH4GaO, bonded to 3 H and Ga; its sort is unchecked against measurements", "r²SCAN": 289.34, "HSE06": 289.38, "PBEsol": 289.36}], "agreement": {"margin": 0.1, "all methods": {"on_each_member's_sign": {"agree": 2, "disagree": 0}, "on_each_pair's_order": {"agree": 0, "disagree": 0, "too_close_to_tell": 1}}, "HSE06 against r²SCAN": {"on_each_member's_sign": {"agree": 2, "disagree": 0}, "on_each_pair's_order": {"agree": 0, "disagree": 0, "too_close_to_tell": 1}, "mean_difference": 0.04, "mean_absolute_difference_as_percent_of_the_mean_size": 0.0, "mean_absolute_difference_in_changes_between_members_as_percent_of_their_mean_size": null}, "PBEsol against r²SCAN": {"on_each_member's_sign": {"agree": 2, "disagree": 0}, "on_each_pair's_order": {"agree": 0, "disagree": 0, "too_close_to_tell": 1}, "mean_difference": 0.045, "mean_absolute_difference_as_percent_of_the_mean_size": 0.0, "mean_absolute_difference_in_changes_between_members_as_percent_of_their_mean_size": null}}}, {"quantity": "shift from the substrate's own line, of a surface atom that the species has changed, in eV", "methods_and_checks": ["Plane-wave PAW DFT in VASP 6.6.1, as the difference of total energies with and without a core hole, corrected on a surface for the hole's periodic images. Each functional takes the same structure, which r²SCAN+rVV10 in our DFT code relaxed, mostly from a learned potential's proposal. Each element's binding energies are tied to one measured line, so the functionals' agreement on their size shows little, and it's their changes between members that test them. The runs have a frozen core, and on our test molecules r²SCAN's 2p shifts of Al, Si, P and S were on average 6 to 7% larger than all-electron PySCF's, by up to 0.6 eV, and some metals' were off by as large a share or more. A small shift whose initial- and final-state parts nearly cancel can be off by a larger one. A member with unlike atoms of an element gives the sort that its note names. Unless the quantity names an element, that atom can be of another element from one member to the next, as the one that binds comes first. Outside metals each face has its own zero, its vacuum level, so a change of binding energy between faces includes that of their potentials, and spectra wouldn't show it as it stands. Members can differ in their site and coverage, and their own records have the known errors."], "members": [{"member": "Et", "note": "1s of surface O bonded to 2 Sn, and to Ga of the species; its sort is unchecked against measurements", "r²SCAN": 0.13, "HSE06": 0.11, "PBEsol": 0.18}, {"member": "Me", "note": "1s of surface O bonded to 2 Sn, and to Ga of the species; its sort is unchecked against measurements", "r²SCAN": 0.19, "HSE06": 0.18, "PBEsol": 0.24}], "agreement": {"margin": 0.1, "all methods": {"on_each_member's_sign": {"agree": 2, "disagree": 0}, "on_each_pair's_order": {"agree": 0, "disagree": 0, "too_close_to_tell": 1}}, "HSE06 against r²SCAN": {"on_each_member's_sign": {"agree": 2, "disagree": 0}, "on_each_pair's_order": {"agree": 0, "disagree": 0, "too_close_to_tell": 1}, "mean_difference": -0.015, "mean_absolute_difference_as_percent_of_the_mean_size": 9.4, "mean_absolute_difference_in_changes_between_members_as_percent_of_their_mean_size": null}, "PBEsol against r²SCAN": {"on_each_member's_sign": {"agree": 2, "disagree": 0}, "on_each_pair's_order": {"agree": 0, "disagree": 0, "too_close_to_tell": 1}, "mean_difference": 0.05, "mean_absolute_difference_as_percent_of_the_mean_size": 31.2, "mean_absolute_difference_in_changes_between_members_as_percent_of_their_mean_size": null}}}]}